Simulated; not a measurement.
{"formula": "La3Ni2In4", "space_group": "C2/m", "property": "plasma frequency and Fermi velocity", "method": {"name": "r²SCAN", "program": "The DFT code and BoltzTraP2 26.3.1", "known_error": "In our tests on 28 metals, its plasma frequencies missed the measured ones by 13% in the median and were mostly too high, most of all in the magnets Fe and FeSn, at 1.7 and 2.6 times the measured."}, "notes": ["BoltzTraP2 interpolated the bands from 1815 irreducible k-points. The sums over the Fermi surface are at 300 K, without spin–orbit coupling. The plasma frequency is Drude's, unscreened. All electrons are taken to have one mean free path λ, which isn't calculated. Correlations that make electrons heavier are left out."], "structure": {"cell": {"a": 11.604, "b": 4.591, "c": 9.215, "beta": 112.53}, "sites": [["La", "2a", 0, 0, 0], ["La", "4i", 0.3147, 0, 0.3719], ["Ni", "4i", 0.3947, 0, 0.7263], ["In", "4i", 0.0186, 0, 0.3501], ["In", "4i", 0.2584, 0, 0.9061]], "relaxed_in": "r²SCAN", "starting_structure": "a calculated one from the Alexandria database"}, "values": {"plasma_frequency_eV": 2.35, "rms_fermi_velocity_1e5_m_per_s": 3.5, "resistivity_times_mean_free_path_1e-16_ohm_m2": 33.7, "lowest_plasma_frequency_eV": 1.6, "highest_plasma_frequency_eV": 3.16, "resistivity_times_mean_free_path_along_best_axis_1e-16_ohm_m2": 20.4, "resistivity_times_mean_free_path_along_worst_axis_1e-16_ohm_m2": 62.6}, "ground_state": {"method": "r²SCAN", "program": "dft", "energy_above_hull_meV_per_atom": 62, "magnetic_order": "none"}, "notes_on_the_results": {"notes": ["The plasma frequency is 3.16 eV along b, 2.03 at 3° from a and 1.60 at 3° from the normal to the ab plane, with a root mean square of 2.35. On their own k-mesh, these sums have 0.44 states per eV and atom at the Fermi level.", "The resistivity times λ is 20.4 × 10⁻¹⁶ Ω m² along b, 41.4 along a and 62.6 normal to the ab plane, with a harmonic mean of 33.7."]}, "run_times": {"this_property": ["r²SCAN single point with band energies, 7 runs (9 atoms, 240 k-points): from 13 s (bands at 104 k-points) to 50 s (bands at 1,815 k-points) on 16 vCPUs (AMD EPYC), summing to 3.4 min.", "BoltzTraP2, band interpolation and Boltzmann transport, 4 runs (9 atoms, 6 bands): from 3 s (104 irreducible k-points) to 16 s (1,815 irreducible k-points) on 4 vCPUs (AMD EPYC), summing to 27 s.", "Together these used 56 vCPU-minutes."]}}